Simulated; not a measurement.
{"formula": "Y4CuAg2Zn", "space_group": "R-3m", "property": "Bader charges", "method": {"name": "r²SCAN, with Bader's analysis of the density", "program": "our DFT code", "known_error": "In our tests on over 100 crystals, our DFT code's and VASP's mean charges of an element differed by 0.01 e in the median, and by about 0.3 e at most, in perchlorates, where our DFT code's match a calculation with all the electrons."}, "notes": ["A Bader charge is not an oxidation state: in a salt it's usually smaller, and in an alloy it also counts how the atoms share the space.", "Our own script averages the atoms' charges, and gives any maximum of the density on a bond between two like atoms of a non-metal or metalloid to those atoms.", "Electrons between the atoms, as in an electride, count as an atom's unless the density has a maximum there."], "structure": {"cell": {"a": 5.055, "c": 24.744}, "sites": [["Y", "6c", 0, 0, 0.1227], ["Y", "6c", 0, 0, 0.3729], ["Cu", "3a", 0, 0, 0], ["Ag", "6c", 0, 0, 0.2473], ["Zn", "3b", 0, 0, 0.5]], "relaxed_in": "r²SCAN", "starting_structure": "a calculated one from the Alexandria database"}, "values": {"mean_charges_e": {"Y": 1.55, "Cu": -1.52, "Ag": -1.67, "Zn": -1.33}, "mean_basin_volumes_Å3": {"Y": 17.2, "Cu": 26.5, "Ag": 30.1, "Zn": 26.9}}, "ground_state": {"method": "r²SCAN", "program": "our DFT code", "energy_above_hull_meV_per_atom": 20, "magnetic_order": "none"}, "run_times": {"this_property": ["Our DFT code, r²SCAN single point with Bader charges (8 atoms, 500 k-points): 23 s on 4 vCPUs (AMD EPYC)."]}}